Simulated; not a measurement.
{"formula": "Ag2ZnGeSe4", "space_group": "I-4", "property": "point defect", "of": {"defect": "Ge on Zn's site"}, "method": {"name": "HSE06 supercell at one k-point, with the atoms held where r²SCAN left them after a search in PBEsol, and corrected for its size", "program": "VASP 6.6.1, with our DFT code for the band gap and the permittivities, and pydefect 0.10.1 for the correction", "known_error": "This sort of defect wasn't checked systematically, but donors' levels deeper than 0.1 eV were 0.3 eV from measured ones on average, and anion vacancies' 0.5 eV."}, "notes": ["Charges from +2 to 0 were calculated, in a supercell of 48 atoms whose images lie 11.0 Å apart. There, at one mean-value k-point, away from Γ, VASP relaxed twelve defect structures with PBEsol, and then, with r²SCAN, the best at each charge that the defect held. A relaxation stops, often at its first step in the second functional, once it is predicted to gain under 4 meV more in the first or 8 meV in the second, and that gain is counted. One that runs out of steps may have up to 50 meV left. The size correction (after Kumagai and Oba) uses a static permittivity of 11.1 to 11.2 by axis.", "Only the nearest neighbours are listed, so longer bonds may be left out.", "The remaining notes are on the crystal's structure and ground state.", "r²SCAN puts Cu's and Ag's filled d levels too high, so such a compound's gap is typically 0.6 to 1.1 eV too narrow, and can close."], "caution": "Some of these results are doubtful; see the notes after them.", "values": {"host_band_gap_eV": 1.26, "stable_charges": [2, 1, 0], "further_charges_may_be_stable": true, "transition_levels": [{"charges": "+2/+1", "above_valence_band_eV": 0.73, "below_conduction_band_eV": 0.53}, {"charges": "+1/0", "above_valence_band_eV": 0.76, "below_conduction_band_eV": 0.5}]}, "structure": {"cell": {"a": 6.005, "c": 11.012}, "sites": [["Ag", "2a", 0, 0, 0], ["Ag", "2c", 0, 0.5, 0.25], ["Zn", "2b", 0, 0, 0.5], ["Ge", "2d", 0, 0.5, 0.75], ["Se", "8g", 0.2171, 0.2576, 0.6261]], "relaxed_in": "r²SCAN", "starting_structure": "a guess, made by putting other elements into another crystal's structure, and relaxing or resizing it with learned potentials"}, "ground_state": {"method": "r²SCAN", "program": "our DFT code", "energy_above_hull_meV_per_atom": 0, "magnetic_order": "none"}, "notes_on_the_results": {"notes": ["VASP then ran HSE06 on three of the defect's structures and on the perfect cell, with the atoms held. Those are the states that were stable in r²SCAN or might become so, and the hybrid hasn't tested any other charge. The valence-band top is the perfect cell's highest level, moved by r²SCAN's step from its k-point to the true top, and the gap of 1.3 eV is HSE06's by our DFT code.", "As the Fermi level rises through the gap, the defect's charge goes from +2 to +1, then 0. (+2/+1) lies 0.73 eV above the valence-band top and 0.53 eV below the conduction-band bottom. (+1/0) lies 0.76 eV above the valence-band top and 0.50 eV below the conduction-band bottom. No negative state was found to be stable in the gap.", "Counting from the valence-band top, the study from r²SCAN's energies, in the same gap, has (+2/0) at 0.62 eV.", "At a charge of +2, it has 4 Se at 2.42 Å, where Zn had 4 Se at 2.45 Å. At a charge of +1, with one unpaired electron and 77% of the atoms' spin on one Ge and four Se, it has 4 Se at 2.55 Å, where Zn had 4 Se at 2.45 Å. At a charge of 0, it has 3 Se at 2.58 to 2.60 Å and 2 Ag at 2.79 to 2.90 Å, where Zn had 4 Se at 2.45 Å (of which 1 Se is now 3.76 Å away), and lies 1.7 Å off the site.", "No run was made at a negative charge, since the search stops where PBEsol shows no level of the defect's own for more electrons, so such a state isn't ruled out.", "The charge +1 is stable by only 0.02 eV, which is within this method's error, so it may not be stable at all."]}, "run_times": {"this_property": ["Our DFT code, r²SCAN single point (8 atoms, 4×4×4 k-mesh): 9 s on 4 vCPUs (AMD EPYC).", "Our DFT code, HSE06 single point with band energies (8 atoms, 75 k-points, bands at 2 k-points): 84 s on 16 vCPUs (AMD EPYC).", "Our DFT code, r²SCAN single point with band energies (8 atoms, 5×5×5 k-mesh, bands at 4 k-points): 14 s on 4 vCPUs (AMD EPYC).", "Our DFT code, r²SCAN DFPT Γ-point phonons, permittivity and Born charges with their ground state (8 atoms, 200 k-points, further k-points of its own for the field's response): 1.9 min on 16 vCPUs (AMD EPYC).", "pydefect, finite-size charge corrections, 11 runs: 2 to 3 s each on 4 vCPUs, summing to 23 s.", "Its runs, timed or not, include those on the perfect crystal, and the semilocal search for the defect's structures."]}}